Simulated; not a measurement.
{"formula": "KAu3TiSe4", "space_group": "P-43m", "property": "effective masses", "method": {"name": "r²SCAN+rVV10 without spin–orbit coupling or phonons, as the bare bands' conductivity masses, averaged over each edge's carriers at 300 K", "program": "The DFT code and BoltzTraP2 26.3.1"}, "notes": ["The distance to the next band is the least at one k-point, among the states within 0.1 eV of the edge.", "Spin–orbit coupling on its heavy atoms can change the masses markedly.", "Spin–orbit coupling splits a degenerate valence top, and in our tests on nine cubic crystals made the holes' density-of-states mass 1.8 times lighter."], "caution": "Some of these results are doubtful; see the notes after them.", "values": {"electron_mass_mₑ": 0.2, "electron_density_of_states_mass_mₑ": 0.18, "effective_density_of_conduction_states_at_300_K_per_cm3": 2e+18, "conduction_bottom_at": "Γ", "distance_to_the_next_conduction_band_eV": 1.31, "hole_mass_mₑ": 0.56, "hole_density_of_states_mass_mₑ": 1.2, "effective_density_of_valence_states_at_300_K_per_cm3": 3.4e+19, "valence_top_at": "R", "distance_to_the_next_valence_band_eV": 0.0}, "structure": {"cell": {"a": 6.26}, "sites": [["K", "1a", 0, 0, 0], ["Au", "3c", 0, 0.5, 0.5], ["Ti", "1b", 0.5, 0.5, 0.5], ["Se", "4e", 0.2769, 0.2769, 0.2769]], "relaxed_in": "r²SCAN+rVV10", "starting_structure": "a calculated one from the Open Quantum Materials Database"}, "ground_state": {"method": "r²SCAN+rVV10", "program": "dft", "energy_above_hull_meV_per_atom": 150, "magnetic_order": "none"}, "notes_on_the_results": {"notes": ["Three bands meet at the valence top, to within 5 meV.", "The gap of these bands, 0.24 eV, is well under HSE06's with spin–orbit coupling, 0.85, so a light band's mass is probably too light.", "The remaining notes are on the crystal's structure and ground state.", "In r²SCAN+rVV10, a gap as narrow as this crystal's is often half the real one, or less."], "on_the_method": {"known_error": "These bands' gap is far from HSE06's, which our tests don't cover, and a light band's mass can then be off by a factor of two or more."}}, "run_times": {"this_property": ["r²SCAN+rVV10 single point with band energies, 2 runs (9 atoms, 5×5×5 k-mesh): 18 s (bands at 19 k-points) and 24 s (bands at 58 k-points) on 4 vCPUs (Intel Xeon).", "r²SCAN+rVV10 single point with band energies, 4 runs (9 atoms, 5×5×5 k-mesh): from 12 s (bands at 81 k-points) to 22 s (bands at 320 k-points) on 16 vCPUs (Intel Xeon), summing to 73 s.", "BoltzTraP2, band interpolation and Boltzmann transport (9 atoms, 4 bands, 218 irreducible k-points): 6 s on 4 vCPUs (Intel Xeon).", "Together these used 23 vCPU-minutes."]}}